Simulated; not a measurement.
{"reaction": "SiF3(NH2) → SiF3 + NH2", "what": "Loss of NH2 from aminotrifluorosilane as a radical, in the gas", "ligands": {"NH2": "amido"}, "about": "Each species is calculated as one uncharged molecule in vacuum, in its lowest form found, whatever its form in a real solid, liquid or vapour. Molecules are chosen to fill series, and some have never been made.", "series": ["Loss of X from SiF3X as a radical, in the gas", "Loss of NH2 from Si(NH2)Z3 as a radical, in the gas"], "method": {"program": "The DFT code, in Gaussian basis sets, with all electrons and scalar relativity (X2C).", "structures": "Shapes, conformers and spins were searched with the learned potential OrbMol-v2. The lowest few of each spin were then relaxed in PBE0-D3(BJ), which also gave the harmonic vibrations. That used x2c-TZVPPall on C and H, and the energies' basis on other atoms.", "energies": "Single points on those structures, each with a search for lower electronic states, in x2c-TZVPPall (quadruple zeta from K on) with added diffuse functions, and with no counterpoise correction. Open shells are unrestricted, and so is a singlet where that lowers it. Each species has the spin that is lowest in ωB97M-V, which is the main method. ωB97M(2) is a double hybrid.", "CCSD(T)": "On restricted Hartree–Fock orbitals, in x2c-TZVPPall, plus MP2's change on going to x2c-QZVPPall with added diffuse functions. Hf to Hg instead have cc-pwCVTZ-PP and cc-pwCVQZ-PP, with core potentials. The valence is correlated, with any shells just under it, and the rest is frozen. It isn't extrapolated to a complete basis.", "thermal_terms": "An ideal gas at 1 bar, of rigid rotors with PBE0-D3(BJ)'s unscaled harmonic vibrations. The entropy of modes under about 100 cm⁻¹ is damped by Grimme's formula. Only one conformer counts, so entropies and free energies of floppy molecules are rough. All the methods share these terms, and the spin–orbit shift.", "charges_and_bond_orders": "Intrinsic charges and spin populations come from the DFT code's own form of intrinsic atomic orbitals, and bond orders are Wiberg–Mayer indices in similar orbitals.", "spin_orbit_coupling": "Only degenerate radicals' first-order lowering is counted, from their PBE0 orbitals, or for a free atom from the DFT code's built-in PBE atom."}, "check_against_measurements": "This reaction counts as unchecked, as the check had too few cases like it. On 36 measured main-group bond enthalpies (nearly all to H, halogens or alkyls, and none of them to Ga or In), ωB97M-V is off by a mean of 10 kJ/mol (3.1%), and passes the marks that were set beforehand.", "check_of_the_search": "Of 139 random reactions that were searched again, with 2.5 times the effort and other random starts, 0 of 263 species and 2 of 32 saddles came out over 4 kJ/mol lower. The largest fall in a barrier was 41 kJ/mol (13%). The reaction enthalpies moved by a mean of 0.1 kJ/mol (0.04%). That leaves out 1 whose repeat hadn't ended.", "products_less_reactants": {"enthalpy_at_298_K_kJ_per_mol": {"ωB97M-V": 503.7, "PBE0-D3(BJ)": 479.4, "r²SCAN-D4": 469.4, "ωB97M(2)": 499.6, "CCSD(T)": 497.8}, "agreement": "The 5 values agree on its sign. They span 34 kJ/mol, or 7% of ωB97M-V's.", "its_parts_kJ_per_mol": {"ωB97M-V electronic energy": 519.6, "spin–orbit shift": 0.0, "PBE0-D3(BJ) zero-point energy": -20.4, "heating to 298 K": 4.5}, "PBE0-D3(BJ)_entropy_at_298_K_J_per_mol_K": 152, "ωB97M-V_Gibbs_energy_at_1_bar_kJ_per_mol": {"298 K": 458, "500 K": 427, "700 K": 396}, "D3(BJ)_dispersion's_part_of_PBE0's_value_kJ_per_mol": 4.2}, "the_broken_bond_in_PBE0-D3(BJ)": {"ligand": "NH2", "distances_Å": {"Si–N": 1.672}, "bond_order": 0.91, "relaxed_force_constant_N_per_m": 495, "ligand's_intrinsic_charge_e": -0.35, "ligand's_Bader_charge_e": -0.75, "electronic_energy_to_part_the_unrelaxed_fragments_kJ_per_mol": 501, "their_relaxation_afterwards_kJ_per_mol": {"the rest": -1, "the ligand": -6}}, "ceilings_on_the_rate": {"method": "A rough ceiling, as no path was searched: the equilibrium constant, times the rate at which the two products would rejoin if every collision of hard spheres 5 Å across did so, and at most kT/h. A barrier to rejoining, a change of spin or the need to line up makes the real rate lower, perhaps by powers of ten. It's the forward rate alone, in the high-pressure limit, so a small molecule at a reactor's pressure can be far slower, and a surface far faster. The rates aren't checked against measurements, and an error of 10 kJ/mol changes one 8-fold at 300 °C. The methods share their entropies, whose error can be tenfold too, and isn't in the spread.", "200 °C": {"log10_of_the_rate_per_s": {"ωB97M-V": -37.6, "PBE0-D3(BJ)": -34.9, "r²SCAN-D4": -33.8, "ωB97M(2)": -37.1, "CCSD(T)": -36.9}, "spread_across_methods_in_powers_of_ten": 3.8, "in_ωB97M-V": {"set_by": "the products' parting", "ΔH_kJ_per_mol": 503, "log10_of_the_prefactor_of_exp(−ΔH/RT)_per_s": 18.0}}, "300 °C": {"log10_of_the_rate_per_s": {"ωB97M-V": -27.9, "PBE0-D3(BJ)": -25.7, "r²SCAN-D4": -24.8, "ωB97M(2)": -27.5, "CCSD(T)": -27.4}, "spread_across_methods_in_powers_of_ten": 3.1, "in_ωB97M-V": {"set_by": "the products' parting", "ΔH_kJ_per_mol": 502, "log10_of_the_prefactor_of_exp(−ΔH/RT)_per_s": 17.9}}, "400 °C": {"log10_of_the_rate_per_s": {"ωB97M-V": -21.1, "PBE0-D3(BJ)": -19.3, "r²SCAN-D4": -18.5, "ωB97M(2)": -20.8, "CCSD(T)": -20.7}, "spread_across_methods_in_powers_of_ten": 2.7, "in_ωB97M-V": {"set_by": "the products' parting", "ΔH_kJ_per_mol": 501, "log10_of_the_prefactor_of_exp(−ΔH/RT)_per_s": 17.8}}}, "species": [{"species": "SiF3(NH2)", "name": "aminotrifluorosilane", "formula": "H2F3NSi", "spin": "singlet", "starts_relaxed": {"by the learned potential": 24, "by DFT, until clearly higher": 3}, "in_PBE0-D3(BJ)": {"bonds_to_the_centre": [{"ligand": "F", "count": 3, "distances_Å": {"Si–F": 1.574}, "bond_order": 0.68, "relaxed_force_constant_N_per_m": 586, "ligand's_intrinsic_charge_e": -0.55}, {"ligand": "NH2", "count": 1, "distances_Å": {"Si–N": 1.672}, "bond_order": 0.91, "relaxed_force_constant_N_per_m": 495, "ligand's_intrinsic_charge_e": -0.35}], "angles_degrees": {"F–Si–F": [106, 110], "F–Si–N": [109, 110, 116]}, "centre's_charge_e": {"intrinsic": 2.01, "Bader": 3.3}, "dipole_moment_D": 2.81, "highest_filled_level_eV": -8.71, "orbital_gap_eV": 8.16, "zero_point_energy_kJ_per_mol": 92.9, "entropy_at_298_K_J_per_mol_K": 325, "strongest_harmonic_infrared_bands_[cm⁻¹,km/mol]": [[292, 160], [962, 208], [999, 237], [1010, 240], [1577, 78]], "atoms_Å": "Si 0.000 0.000 0.000; F 0.395 -1.449 -0.470; F -0.399 0.886 -1.238; F 1.322 0.638 0.579; N -1.290 -0.088 1.060; H -1.357 -0.803 1.763; H -1.872 0.706 1.259"}}, {"species": "SiF3", "name": "silicon trifluoride", "formula": "F3Si", "spin": "doublet", "⟨S²⟩_in_ωB97M-V": 0.751, "starts_relaxed": {"by the learned potential": 16, "by DFT, until clearly higher": 3}, "in_PBE0-D3(BJ)": {"bonds_to_the_centre": [{"ligand": "F", "count": 3, "distances_Å": {"Si–F": 1.581}, "bond_order": 0.73, "relaxed_force_constant_N_per_m": 555, "ligand's_intrinsic_charge_e": -0.54}], "angles_degrees": {"F–Si–F": [108]}, "centre's_charge_e": {"intrinsic": 1.63, "Bader": 2.55}, "centre's_intrinsic_spin_population": 0.83, "dipole_moment_D": 1.11, "highest_filled_level_eV": -7.92, "orbital_gap_eV": 4.48, "zero_point_energy_kJ_per_mol": 22.1, "entropy_at_298_K_J_per_mol_K": 283, "strongest_harmonic_infrared_bands_[cm⁻¹,km/mol]": [[282, 20], [399, 58], [826, 75], [954, 371]], "atoms_Å": "Si 0.000 0.000 0.000; F -1.015 0.765 0.940; F -0.079 0.652 -1.438; F 1.459 0.234 0.562"}}, {"species": "NH2", "name": "aminyl radical", "formula": "H2N", "smiles": "[NH2]", "spin": "doublet", "⟨S²⟩_in_ωB97M-V": 0.753}], "run_times": ["search over shapes, conformers and spins, with the learned potential OrbMol-v2, 3 runs (3 to 7 atoms): 13 to 37 s each on 4 vCPUs (AMD EPYC).", "PBE0-D3(BJ) relaxations and vibrations, in the DFT code, 3 runs (3 to 7 atoms): 11 to 51 s each on 4 vCPUs (AMD EPYC).", "single points in four functionals, with PBE0's charges and bond orders, in the DFT code, 3 runs (3 to 7 atoms): 13 to 27 s each on 4 vCPUs (AMD EPYC).", "CCSD(T) in a triple-zeta basis, and MP2 in a quadruple-zeta one, in the DFT code (7 atoms): 13 s on 8 vCPUs (AMD EPYC).", "CCSD(T) in a triple-zeta basis, and MP2 in a quadruple-zeta one, in the DFT code, 2 runs (3 to 4 atoms): 6 to 16 s each on 4 vCPUs (AMD EPYC).", "PBE0-D3(BJ) single points of the two unrelaxed fragments, in the DFT code (4 atoms): 5 s on 4 vCPUs (AMD EPYC)."]}